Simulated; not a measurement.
{"formula": "Sr2SiO4", "space_group": "P2_1/c", "property": "Seebeck coefficient against doping and temperature", "of": {"carriers": "electrons"}, "method": {"name": "Boltzmann equation at a constant relaxation time, on HSE06's bands with spin–orbit coupling, as our own script fitted them to its levels and r²SCAN's", "program": "The DFT code and BoltzTraP2 26.3.1", "known_error": "In our only tests with gaps over 1 eV in r²SCAN, on three oxides and TiCoSb, whose gaps reach 2.2 eV, it fell short of all 14 measured coefficients, typically by a third. Our checks add no k-points between the lines that a note describes, so a value can occasionally be off by several times what they show, above all where many bands cross near an edge, as in a supercell."}, "notes": ["Each mass is that of one parabolic band with as many electrons and the same conductivity or Seebeck coefficient.", "The values without an axis are for grains of all orientations side by side. In so low a symmetry the axes are the conductivity's principal ones, which are found anew at each doping and temperature.", "While one sign of carrier conducts, the coefficient depends on how the relaxation time changes with energy, and not on its length. The second set of values has scattering in proportion to the density of states, which in doped crystals missed measurements by more, nearly always falling short, and sometimes had the wrong sign.", "The highest power factor is sought among the dopings of 10¹⁷ to 10²¹ per cm³ that give the coefficient the carriers' own sign, and leave the Fermi level within 0.5 eV of the gap.", "Doping only moves the Fermi level in the static crystal's bands, which is crude at 10²¹ per cm³. Phonon drag and polarons are left out, and whether the crystal can be so doped or so heated isn't calculated.", "The remaining notes are on the crystal's structure and ground state.", "The gap in r²SCAN is typically 20 to 30% too narrow, by our tests."], "values": {"net_doping_per_cm3": [1e+18, 1e+19, 1e+20, 1e+21], "seebeck_coefficient_microvolt_per_K": {"300 K": [-384, -195, -60, null], "600 K": [-474, -279, -110, null], "900 K": [-528, -331, -150, null]}, "seebeck_coefficient_with_scattering_by_density_of_states_microvolt_per_K": {"300 K": [-340, -155, -37, null], "600 K": [-426, -233, -74, null], "900 K": [-477, -282, -107, null]}, "seebeck_coefficient_by_axis_microvolt_per_K": {"best conducting": {"300 K": [-384, null, -60, null], "600 K": [-475, -280, -112, null], "900 K": [-529, -333, -152, null]}, "second": {"300 K": [null, null, -59, null], "600 K": [-474, -279, -110, null], "900 K": [-527, -331, -150, null]}, "third": {"300 K": [-384, -195, -59, null], "600 K": [-473, -278, -110, null], "900 K": [-526, -330, -149, null]}}, "conductivity_over_relaxation_time_1e18_per_ohm_m_s": {"300 K": [0.065, 0.65, 6.1, null], "600 K": [0.063, 0.63, 6.0, null], "900 K": [0.061, 0.61, 5.8, null]}, "conductivity_over_relaxation_time_by_axis_1e18_per_ohm_m_s": {"best conducting": {"300 K": [0.07, null, 6.6, null], "600 K": [0.068, 0.68, 6.5, null], "900 K": [0.066, 0.66, 6.4, null]}, "second": {"300 K": [null, null, 6.1, null], "600 K": [0.063, 0.63, 6.0, null], "900 K": [0.061, 0.61, 5.8, null]}, "third": {"300 K": [0.06, 0.59, 5.6, null], "600 K": [0.058, 0.57, 5.5, null], "900 K": [0.056, 0.55, 5.3, null]}}, "fermi_level_above_the_conduction_band_bottom_eV": {"300 K": [-0.05, 0.02, 0.17, null], "600 K": [-0.16, -0.03, 0.16, null], "900 K": [-0.28, -0.1, 0.14, null]}, "conductivity_mass_in_electron_masses": {"300 K": [0.43, 0.44, 0.46, null], "600 K": [0.45, 0.45, 0.47, null], "900 K": [0.46, 0.46, 0.48, null]}, "seebeck_mass_in_electron_masses": {"300 K": [0.43, 0.43, 0.44, null], "600 K": [0.43, 0.43, 0.44, null], "900 K": [0.43, 0.43, 0.44, null]}, "highest_power_factor_over_relaxation_time_1e10_W_per_m_K2_s": {"300 K": 2.7, "600 K": 7.5, "900 K": 13}, "doping_at_that_power_factor_per_cm3": {"300 K": 2e+19, "600 K": 7e+19, "900 K": 1e+20}, "seebeck_coefficient_at_that_power_factor_microvolt_per_K": {"300 K": -135, "600 K": -134, "900 K": -138}, "gap_of_these_bands_eV": 6.34}, "structure": {"cell": {"a": 5.672, "b": 7.089, "c": 11.007, "beta": 117.84}, "sites": [["Sr", "4e", 0.0296, 0.0004, 0.3026], ["Sr", "4e", 0.3135, 0.1579, 0.0767], ["Si", "4e", 0.3394, 0.7212, 0.0812], ["O", "4e", 0.155, 0.6773, 0.6411], ["O", "4e", 0.2428, 0.6817, 0.4291], ["O", "4e", 0.2908, 0.0042, 0.5699], ["O", "4e", 0.3459, 0.2307, 0.8222]], "relaxed_in": "r²SCAN", "starting_structure": "a calculated one from the Materials Project"}, "ground_state": {"method": "r²SCAN", "program": "dft", "energy_above_hull_meV_per_atom": 0, "magnetic_order": "none"}, "notes_on_the_results": {"notes": ["The bands are r²SCAN's, corrected by a fit to HSE06's own levels at 36 k-points. Near the edges the fit misses a point that is left out of it by about 2 meV, on average.", "The bands have a gap of 6.34 eV, against a gap of 5.40 eV in r²SCAN with spin–orbit coupling.", "Within 0.3 eV of their bottom, the conduction bands have minima at Γ (one valley).", "The sums count the calculated bands' states within 1.2 eV of the band edges, with BoltzTraP2's limit on the Fermi function's argument (fd._FD_XMAX) set to 60. For the second set, our script finds the mean squared velocity at each energy in bins of 0.005 meV, on up to eight randomly shifted k-meshes.", "BoltzTraP2 interpolated the bands from 425 k-points that symmetry leaves distinct, and misses further points near the edges by about 1 meV. The crystal's lattice planes lie up to 9.7 Å apart, so each k-point near a band edge was put on a line of 12 across the zone, at right angles to those planes. As a check, the sums were repeated with lines of half as many, and with a Fourier series that is smoother from one line to the next, each time with other random shifts. That changes the given tables of Seebeck coefficients and conductivities by 5% or less, with a coefficient's size taken as at least 86 μV/K and at most 500. Any that it changes by over 5%, or doesn't give, is null, as is an axis's coefficient wherever its conductivity is. So is any mass or power factor that rests on one, or itself changes by over 10%, or whose best doping isn't settled.", "A Seebeck coefficient is also null where the Fermi level would lie over 0.5 eV beyond the gap, which wasn't calculated."]}, "run_times": {"this_property": ["r²SCAN+SOC single point with band energies, 10 runs (28 atoms, 24 k-points): from 16 s (bands at 4 k-points) to 2.4 min (bands at 73 k-points) on 16 vCPUs, summing to 11 min.", "Gaussian-process model of a hybrid's correction to the bands, 3 runs: 1 to 2 s each on 4 vCPUs (AMD EPYC), summing to 5 s.", "HSE06+SOC single point with band energies, 4 runs (28 atoms, 12 k-points, light settings): from 97 s to 2.2 min (both of those: bands at 6 k-points) on 32 vCPUs (AMD EPYC), summing to 7.7 min.", "BoltzTraP2, band interpolation and Boltzmann transport, 3 runs (28 atoms, 19 bands): from 20 s to 30 s (both of those: 425 irreducible k-points) on 4 vCPUs (AMD EPYC), summing to 70 s.", "BoltzTraP2, band interpolation and search for valleys (28 atoms, 19 bands, 138 irreducible k-points): 3 s on 4 vCPUs (AMD EPYC).", "Together these used 7.2 vCPU-hours."]}}